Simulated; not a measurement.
{"formula": "Ba2AuP", "space_group": "R-3m", "property": "band gap under pressure", "method": {"name": "r²SCAN+rVV10, from cells of slightly less and more volume with the shape and atoms relaxed, at 0 K", "program": "dft", "known_error": "In our tests of r²SCAN on nine mostly stiff crystals without moments, the gap's dE/d ln V was on average 1.0 eV from the measured one and its dE/dP 7 meV per GPa, though a soft crystal's error per GPa can be many times that."}, "notes": ["The slopes leave out spin–orbit coupling, which can change them."], "caution": "Some of these results are doubtful; see the notes after them.", "values": {"gap_slope_with_pressure_meV_per_GPa": -18.8, "gap_slope_with_log_volume_eV": 0.56, "least_direct_gap_slope_with_log_volume_eV": 0.18, "hydrostatic_bulk_modulus_GPa": 30.0}, "structure": {"cell": {"a": 4.684, "c": 22.633}, "sites": [["Ba", "6c", 0, 0, 0.2408], ["Au", "3a", 0, 0, 0], ["P", "3b", 0, 0, 0.5]], "relaxed_in": "r²SCAN+rVV10", "starting_structure": "a calculated one from the Alexandria database"}, "ground_state": {"method": "r²SCAN+rVV10", "program": "dft", "energy_above_hull_meV_per_atom": 82, "band_gap_eV": 0.81, "band_gap_with_spin_orbit_eV": 0.71, "magnetic_order": "none"}, "notes_on_the_results": {"notes": ["With 2% less and more volume (steps of 0.02 in ln V), and the shape and atoms relaxed, the pressure changes by +0.63 and −0.57 GPa, which is a bulk modulus of 30.0 GPa. Each 1% of volume changes a by 0.25% and c by 0.50%.", "The r²SCAN+rVV10 gap changes by −11 meV when squeezed and by +11 meV when stretched, so dE/d ln V is 0.56 eV and dE/dP is −18.8 meV per GPa.", "The least direct gap changes by −2 meV when squeezed and by +6 meV when stretched, so its dE/d ln V is 0.18 eV and its dE/dP is −6.0 meV per GPa. The two sides differ, so that slope is rough.", "A slope of under 1 eV in the volume is within the method's error, so even its sign is unsure.", "The remaining notes are on the crystal's structure and ground state.", "Another structure of this formula, one built by analogy with a form of Ba₂AuAs, in space group Fm-3m, lies 50 meV per atom below the crystal.", "At its size, the gap in r²SCAN+rVV10 is typically 20 to 40% too narrow, by our tests, and can be under half the real one."]}, "run_times": {"this_property": ["r²SCAN+rVV10 relaxation in a fixed cell, 5 runs (4 atoms, 256 k-points): from 14 s (1 step) to 16 s (2 steps) on 4 vCPUs (Intel Xeon), summing to 74 s.", "r²SCAN+rVV10 single point with band energies, 3 runs (4 atoms, 196 k-points): from 8 s (bands at 27 k-points) to 14 s (bands at 41 k-points) on 4 vCPUs (Intel Xeon), summing to 35 s.", "Together these used 7.3 vCPU-minutes."]}}